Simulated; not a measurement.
{"formula": "CeNi5Sn", "space_group": "P6_3/mmc", "property": "orbital make-up of the electronic states", "method": {"name": "r²SCAN, with Löwdin's projections of the states", "program": "our DFT code", "known_error": "In our tests on 61 crystals, our DFT code and VASP agreed within 0.05 eV on a centre and 1 point on a share nine times in ten, but another choice of orbitals often changes a share by 10 to 60% of itself, and typically moves a centre by 0.1 eV, or by 0.3 for an early metal's d and 0.7 for a metal's p."}, "notes": ["Our DFT code projects the states on free atoms' orbitals, made orthogonal by Löwdin's method, and our own script averages over energy, so counts and shares are approximate.", "A shell's centre is the mean energy of the middle 80% of its filled states, over all its element's atoms, and its marks are the means around their 10% and 90% points. Its count includes its share of the bonds, so a formally empty shell has one too.", "Energies are from the Fermi level, and states are counted down to −12 eV, or −17 for Ce 5d, Sn 5s and Sn 5p. A shell may have gaps between its marks, so its centre is a mean and needn't be a level. Weight in a distant band can pull a mark far out, and the centre too.", "Densities of states are of both spins, and are converged to about 5%, except beside narrow peaks and in dips. Those at the Fermi level are averaged over about 0.1 eV, so beside a steep edge they take in its tail.", "The rest of the states lies in shells that aren't named, such as most elements' outer s, or in no orbital, as between the atoms. Most metals' empty p shells aren't projected on, so their neighbours' counts and shares take in part of that weight.", "The d shell of Ce is wide enough to take in part of the neighbours' states, so its weight in the filled states and at the Fermi level can be too high.", "These states are calculated without spin–orbit coupling, which would split Ce 4f and Sn 5p.", "The remaining notes are on the crystal's structure and ground state.", "r²SCAN leaves the 4f electron of trivalent Ce at the Fermi level, which can make an insulator a metal. A partly filled 4f shell has several states in r²SCAN, and a calculation can end in one that is up to 0.1 eV per atom above the lowest."], "caution": "The crystal's structure or ground state is in some doubt; see the notes after the results.", "values": {"filled_shells": {"Ce 5d": {"electrons_per_atom": 2.8, "centre_eV": -3.04, "lower_mark_eV": -6.2, "upper_mark_eV": -0.9}, "Ce 4f": {"electrons_per_atom": 1.1, "centre_eV": -0.95, "lower_mark_eV": -2.8, "upper_mark_eV": -0.1}, "Ni 3d": {"electrons_per_atom": 8.8, "centre_eV": -1.87, "lower_mark_eV": -3.5, "upper_mark_eV": -0.6}, "Sn 5s": {"electrons_per_atom": 1.4, "centre_eV": -8.3, "lower_mark_eV": -9.4, "upper_mark_eV": -3.5}, "Sn 5p": {"electrons_per_atom": 2.8, "centre_eV": -3.74, "lower_mark_eV": -5.9, "upper_mark_eV": -1.2}}, "states_at_the_fermi_level_per_eV_per_atom": 0.73, "mean_states_per_eV_per_atom_in_ranges_from_the_fermi_level": {"−1.5 to 0 eV": 1.92, "−0.3 to 0 eV": 1.28, "0 to 0.3 eV": 0.76, "0 to 1.5 eV": 1.7}, "shares_at_the_fermi_level_percent": {"Ni 3d": 63, "Ce 4f": 18, "Sn 5p": 6, "Ce 5d": 4, "Sn 5s": 1, "the rest": 9}, "states_at_the_fermi_level_per_eV_per_atom_of_its_element": {"Ce 5d": 0.19, "Ce 4f": 0.89, "Ni 3d": 0.64, "Sn 5s": 0.035, "Sn 5p": 0.3}}, "structure": {"cell": {"a": 4.844, "c": 19.552}, "sites": [["Ce", "2a", 0, 0, 0], ["Ce", "2c", "1/3", "2/3", 0.25], ["Ni", "2b", 0, 0, 0.25], ["Ni", "2d", "1/3", "2/3", 0.75], ["Ni", "4f", "1/3", "2/3", 0.5431], ["Ni", "12k", 0.1663, 0.3326, 0.6462], ["Sn", "4f", "1/3", "2/3", 0.0878]], "relaxed_in": "r²SCAN", "starting_structure": "a measured one from the Crystallography Open Database"}, "ground_state": {"method": "r²SCAN", "program": "our DFT code", "energy_above_hull_meV_per_atom": 0, "magnetic_order": "antiferromagnetic"}, "notes_on_the_results": {"notes": ["Within 1.5 eV of the Fermi level the density of states, per eV and atom and averaged over about 0.1 eV, is highest (4.03) at +0.90 eV. It stays above half of that from +0.58 to +1.03 eV. Within 1.5 eV of the Fermi level it is lowest (0.67) at +0.10 eV.", "The remaining notes are on the crystal's structure and ground state.", "DFT often gives a metal weak moments that the real one lacks, so this one's may not be real."]}, "run_times": {"this_property": ["Our DFT code, r²SCAN single point with density of states (56 atoms, 120 k-points, 448-point k-mesh for the density of states, spin-polarised): 40 min on 16 vCPUs (Intel Xeon)."]}}